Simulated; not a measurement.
{"formula": "CsLaP4O12", "space_group": "P2_1", "property": "relaxed structure and ground state", "method": {"name": "BLYP", "program": "dft", "in_general": "The crystal is relaxed with density functional theory in a plane-wave PAW code, using BLYP, a GGA functional, with spin. DFT starts from a learned potential's guess (PET-MAD or PET-OMat) where that lies near the starting structure, and from the starting structure too where the guess goes far. A few collinear magnetic orders are tried wherever a moment survives, and the relaxation keeps the starting symmetry unless such an order lowers it. All this is at 0 K, for perfectly ordered crystals, without zero-point energy, spin–orbit coupling, a Hubbard U or long-range dispersion forces."}, "values": {"volume_Å3_per_atom": 17.47, "density_g_per_cm3": 3.1, "formation_energy_eV_per_atom": -2.481, "band_gap_eV": 4.78, "least_direct_gap_eV": 4.78, "magnetic_order": "none"}, "structure": {"cell": {"a": 7.397, "b": 9.513, "c": 9.06, "beta": 99.46}, "sites": [["Cs", "2a", 0.1721, 0.0011, 0.17], ["La", "2a", 0.2987, 0.8345, 0.698], ["P", "2a", 0.1473, 0.4592, 0.5431], ["P", "2a", 0.1929, 0.4101, 0.2267], ["P", "2a", 0.4144, 0.6129, 0.0758], ["P", "2a", 0.4366, 0.2256, 0.6227], ["O", "2a", 0.0059, 0.8698, 0.8165], ["O", "2a", 0.0386, 0.8917, 0.491], ["O", "2a", 0.1673, 0.5927, 0.6326], ["O", "2a", 0.2268, 0.4885, 0.3892], ["O", "2a", 0.227, 0.5399, 0.1176], ["O", "2a", 0.2857, 0.3462, 0.6364], ["O", "2a", 0.339, 0.3002, 0.2269], ["O", "2a", 0.3483, 0.0842, 0.5937], ["O", "2a", 0.3552, 0.6868, 0.9307], ["O", "2a", 0.4326, 0.7792, 0.4744], ["O", "2a", 0.4304, 0.0088, 0.908], ["O", "2a", 0.4545, 0.7341, 0.2043]], "relaxed_in": "BLYP", "starting_structure": "a measured one from the Crystallography Open Database", "before_relaxation": {"space_group": "P2_1", "cell": {"a": 7.218, "b": 9.254, "c": 8.864, "beta": 99.38}, "sites": [["Cs", "2a", 0.174, 0, 0.1749], ["La", "2a", 0.2978, 0.8346, 0.6973], ["P", "2a", 0.1474, 0.459, 0.544], ["P", "2a", 0.1946, 0.411, 0.2282], ["P", "2a", 0.4168, 0.6121, 0.0731], ["P", "2a", 0.4393, 0.2267, 0.6251], ["O", "2a", 0.005, 0.8675, 0.8175], ["O", "2a", 0.0374, 0.8892, 0.489], ["O", "2a", 0.1624, 0.5924, 0.6349], ["O", "2a", 0.2231, 0.4913, 0.3886], ["O", "2a", 0.2305, 0.54, 0.117], ["O", "2a", 0.2875, 0.3465, 0.6333], ["O", "2a", 0.3433, 0.3007, 0.2329], ["O", "2a", 0.3521, 0.0841, 0.5941], ["O", "2a", 0.3567, 0.6851, 0.9257], ["O", "2a", 0.423, 0.7828, 0.4651], ["O", "2a", 0.4263, 0.0062, 0.9106], ["O", "2a", 0.4607, 0.7361, 0.1993]]}}, "measured": ["Measured at an unlisted temperature: a = 7.218 Å, b = 9.254 Å, c = 8.864 Å and β = 99.38° (Sun et al., Acta Crystallographica E, 2004; COD 2203259). The relaxed volume is 7.7% larger. In the measured cell, the relaxed fractional coordinates put every atom within 0.11 Å of its measured place."], "notes_on_the_results": {"notes": ["Relaxed CsLaP₄O₁₂: space group P2_1, 36 atoms in the primitive cell, 17.47 Å³ per atom, 3.10 g/cm³", "Neighbours: Cs has 10 O at 3.11 to 3.93 Å [2 more O at 4.05 to 4.15 Å]. La has 8 O at 2.45 to 2.67 Å. P1, P2, P3 and P4 have 4 O at 1.49 to 1.65 Å. O1 has 1 P at 1.51 Å, 1 La at 2.59 Å and 2 Cs at 3.47 and 3.76 Å. O2, O3, O7 and O11 have 1 P at 1.50 Å, 1 La at 2.52 to 2.67 Å and 1 Cs at 3.11 to 3.43 Å. O4 and O6 have 2 P at 1.62 to 1.63 Å (132 to 144° apart). O5 and O12 have 2 P at 1.63 to 1.65 Å (130 to 133° apart) and 1 Cs at 3.27 to 3.62 Å. O8 has 1 P at 1.50 Å, 1 La at 2.60 Å and 1 Cs at 3.93 Å. O9 and O10 have 1 P at 1.49 to 1.50 Å and 1 La at 2.45 to 2.51 Å. The shortest Cs–P distance is 3.81 Å.", "Formation energy: −2.481 eV per atom, from bcc Cs (space group Im-3m), double hcp La (space group P6_3/mmc), black P (space group Cmce; measured enthalpies usually start from red P or else from white P, which lies higher) and O₂ molecules.", "Magnetism: no moments survive from a start with parallel spins.", "Band gap (BLYP): 4.78 eV, direct, at the zone-boundary point k = (0.5, 0, 0). The conduction bands are as low at Γ, to within 0.01 eV. Here k is in the reciprocal axes of the conventional cell."]}, "run_times": {"this_calculation": ["The learned potential PET-MAD, first guess at the structure, which DFT may not use (36 atoms): 20 s on 4 vCPUs (AMD EPYC).", "BLYP single point (36 atoms, 16 k-points, spin-polarised): 52 s on 4 vCPUs (AMD EPYC).", "BLYP single point (36 atoms, 60 k-points): 16 s on 16 vCPUs (AMD EPYC).", "BLYP relaxation (36 atoms, 16 k-points, 10 steps): 17 s on 16 vCPUs (AMD EPYC).", "BLYP single point with band energies, 2 runs (36 atoms, 16 k-points): 18 s (bands at 43 k-points) and 25 s (bands at 70 k-points) on 16 vCPUs (AMD EPYC).", "Together these used 25 vCPU-minutes."]}}